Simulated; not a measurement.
{"formula": "Rb2ZrBr4Cl2", "space_group": "I4/mmm", "property": "spin–orbit splittings at the band edges", "method": {"name": "r²SCAN with spin–orbit coupling", "program": "dft", "known_error": "In our tests on 11 semiconductors with no atom heavier than tellurium, r²SCAN's split-off energies were typically 5% under the measured ones (in Carrier and Wei, arXiv:cond-mat/0403409), while its gaps are usually too narrow, and its spin splittings have had only one test against measurement (Sakano et al., arXiv:1205.3005)."}, "notes": ["The bands, and so the gap, were made self-consistent with spin–orbit coupling, with no atom moved.", "The crystal has an inversion, which with time reversal keeps every level twofold, so no band's spins are split.", "The remaining notes are on the crystal's structure and ground state.", "The gap of a halide in r²SCAN+rVV10 is typically 25 to 35% too narrow, by our tests."], "caution": "Some of these results are doubtful; see the notes after them.", "structure": {"cell": {"a": 7.468, "c": 10.175}, "sites": [["Rb", "4d", 0, 0.5, 0.25], ["Zr", "2a", 0, 0, 0], ["Br", "8h", 0.2493, 0.2493, 0], ["Cl", "4e", 0, 0, 0.2412]], "relaxed_in": "r²SCAN+rVV10", "starting_structure": "a calculated one, made by putting other elements into a structure from the Materials Project or the Crystallography Open Database and relaxing it with the learned potential PET-OMat"}, "values": {"r²SCAN_gap_without_the_coupling_eV": 3.04, "r²SCAN_gap_with_the_coupling_eV": 2.98, "valence_top_at": "Γ", "conduction_bottom_at": "Γ", "valence_spin_splitting_meV": 0, "valence_spin_splitting_coefficient_α_eV_Å": 0, "conduction_spin_splitting_meV": 0, "conduction_spin_splitting_coefficient_α_eV_Å": 0}, "ground_state": {"method": "r²SCAN+rVV10", "program": "dft", "energy_above_hull_meV_per_atom": 2, "magnetic_order": "none"}, "notes_on_the_results": {"notes": ["Without the coupling, the conduction edge at Γ has three levels within 164 meV. With it, the second pair of levels there lies 146 meV higher than the first, and the third 210 meV higher. The closest fit to one threefold level has a split-off energy of 85 meV, with the reverse of the coupling's sign in p orbitals. That doesn't count as a value, since unrelated levels can fit an energy so far under their spread by chance.", "Without the coupling, the valence edge isn't a threefold level that lies clear of the other bands, so it gets no split-off energy.", "The remaining notes are on the crystal's structure and ground state.", "The crystal's relaxation began in space group I4/m with 9 atoms in the primitive cell, and ended within 0.03 Å of the higher symmetry of space group I4/mmm."]}, "run_times": {"this_property": ["r²SCAN single point, 2 runs (9 atoms): 7 s (45 k-points) and 7 s (5×5×5 k-mesh) on 4 vCPUs.", "r²SCAN single point with band energies, 2 runs (9 atoms, 45 k-points): 6 s (bands at 9 k-points) and 10 s (bands at 38 k-points) on 4 vCPUs (AMD EPYC).", "r²SCAN+SOC single point with band energies (9 atoms, 45 k-points, with a search for the band edges over many further k-points): 6 s on 16 vCPUs (AMD EPYC).", "Together these used 3.6 vCPU-minutes."]}}